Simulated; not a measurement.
{"formula": "Cs2Li2HfTe4", "space_group": "C222", "property": "effective masses", "method": {"name": "r²SCAN+rVV10 without spin–orbit coupling or phonons, as the bare bands' conductivity masses, averaged over each edge's carriers at 300 K", "program": "The DFT code and BoltzTraP2 26.3.1", "known_error": "In our tests against HSE06 with spin–orbit coupling, r²SCAN's mean masses were 8% off for the electrons of 12 semiconductors and 13% off for the holes of nine, which were mostly too light."}, "notes": ["A carrier's mass is the harmonic mean over directions.", "The distance to the next band is the least at one k-point, among the states within 0.1 eV of the edge.", "Spin–orbit coupling on its heavy atoms can change the masses markedly.", "Coordinates of k are in the reciprocal axes of the conventional cell.", "The remaining notes are on the crystal's structure and ground state.", "The gap in r²SCAN+rVV10 is typically 20 to 30% too narrow, by our tests."], "structure": {"cell": {"a": 6.691, "b": 14.923, "c": 6.681}, "sites": [["Cs", "4k", 0.25, 0.25, 0.2625], ["Li", "2a", 0, 0, 0], ["Li", "2c", 0.5, 0, 0.5], ["Hf", "2b", 0, 0.5, 0], ["Te", "8l", 0.2387, 0.3983, 0.7627]], "relaxed_in": "r²SCAN+rVV10", "starting_structure": "a calculated one, made by putting other elements into a structure from the Materials Project or the Crystallography Open Database and relaxing it with the learned potential PET-OMat"}, "values": {"electron_mass_mₑ": 0.99, "electron_masses_by_direction_mₑ": {"along a": 0.7, "along c": 0.92, "along b": 2.0}, "electron_density_of_states_mass_mₑ": 1.0, "effective_density_of_conduction_states_at_300_K_per_cm3": 2.7e+19, "conduction_bottom_at": "zone-boundary point k = (0, 1, 0)", "distance_to_the_next_conduction_band_eV": 0.25, "hole_mass_mₑ": 0.78, "hole_masses_by_direction_mₑ": {"along b": 0.62, "along c": 0.77, "along a": 1.0}, "hole_density_of_states_mass_mₑ": 0.76, "effective_density_of_valence_states_at_300_K_per_cm3": 1.7e+19, "valence_top_at": "zone-boundary point k = (0, 0, 0.5)", "distance_to_the_next_valence_band_eV": 0.69}, "ground_state": {"method": "r²SCAN+rVV10", "program": "dft", "energy_above_hull_meV_per_atom": 0, "magnetic_order": "none"}, "run_times": {"this_property": ["r²SCAN+rVV10 single point with band energies (9 atoms, 36 k-points, bands at 36 k-points): 20 s on 4 vCPUs (AMD EPYC).", "r²SCAN+rVV10 single point with band energies, 4 runs (9 atoms, 36 k-points): from 17 s (bands at 203 k-points) to 33 s (bands at 320 k-points) on 16 vCPUs, summing to 90 s.", "BoltzTraP2, band interpolation and Boltzmann transport (9 atoms, 6 bands, 453 irreducible k-points): 3 s on 4 vCPUs (AMD EPYC).", "Together these used 26 vCPU-minutes."]}}